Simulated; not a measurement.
{"material": "amorphous Sb₅₈Te₄₂", "nominal_atomic_percent": {"Sb": 58.0, "Te": 42.0}, "how_its_cells_were_made": "A learned potential (a NEP) cooled 6 melts of about 100 atoms (starting temperature 1200 K) at 2.1 to 6.3 K/ps, under 0.3 GPa, and another, PET-MAD, annealed them. VASP, in r²SCAN+rVV10 without spin, then relaxed each glass's atoms and volume at 0 K. The melts were cooled under a load, which was chosen to bring six trial glasses near their measured densities. So fast a quench leaves more disorder than a real glass has, and the composition may really crystallise or unmix.", "cell": "Number 5 of 6. One cell's values scatter about the glass's.", "atoms_in_the_cell": {"Sb": 58, "Te": 42}, "structure": {"method": "A learned potential's quench, last relaxed in r²SCAN+rVV10 by our DFT code.", "cubic_cell_side_angstrom": 15.057, "positions_angstrom": {"Sb": [[0.84, 2.92, 13.54], [12.49, 0.1, 3.58], [13.38, 12.57, 2.57], [9.92, 7.97, 9.71], [14.01, 9.96, 0.14], [3.33, 6.73, 8.64], [1.89, 13.69, 2.94], [1.73, 10.4, 0.99], [0.82, 9.68, 3.67], [9.31, 7.44, 1.96], [5.49, 8.45, 1.51], [1.37, 5.56, 4.59], [4.65, 10.25, 10.43], [9.72, 3.05, 4.64], [8.83, 9.4, 12.04], [7.09, 14.82, 0.16], [13.72, 13.66, 14.19], [7.07, 14.65, 5.89], [10.77, 1.17, 14.96], [3.84, 7.42, 13.1], [2.1, 7.54, 0.4], [9.08, 12.61, 3.83], [6.72, 4.7, 2.02], [3.07, 7.87, 4.23], [6.94, 12.19, 1.8], [4.46, 0.9, 11.96], [12.88, 5.39, 4.17], [10.9, 8.94, 3.91], [8.08, 11.24, 8.15], [13.1, 4.91, 8.23], [8.69, 5.09, 10.84], [6.03, 3.24, 8.43], [1.52, 13.3, 13.72], [4.79, 0.99, 7.11], [11.4, 7.01, 6.11], [14.26, 9.15, 9.28], [11.05, 12.48, 10.02], [1.72, 15.04, 11.38], [9.69, 13.61, 14.02], [8.83, 2.66, 7.59], [13.04, 11.33, 5.17], [13.83, 13.4, 10.18], [3.9, 4.22, 2.18], [3.73, 3.05, 13.71], [0.07, 12.2, 6.95], [7.6, 8.39, 7.98], [7.5, 2.22, 11.58], [5.68, 12.29, 6.95], [4.69, 1.43, 1.59], [9.84, 5.24, 13.48], [14.62, 2.84, 9.73], [13.19, 5.82, 15.04], [0.85, 14.99, 7.02], [11.04, 11.2, 12.59], [3.4, 3.57, 4.98], [6.95, 7.08, 3.64], [0.77, 5.77, 7.38], [5.41, 14.11, 9.19]], "Te": [[2.84, 12.97, 9.76], [13.44, 1.11, 0.83], [14.93, 7.73, 13.59], [0.48, 0.72, 4.31], [4.31, 10.2, 13.22], [1.96, 8.55, 10.43], [2.1, 0.72, 0.62], [13.66, 7.92, 2.3], [9.76, 0.46, 2.45], [10.67, 3.38, 9.71], [8.45, 10.05, 5.0], [0.43, 4.42, 0.86], [8.78, 14.91, 8.14], [3.48, 8.93, 6.82], [11.33, 13.41, 5.92], [12.86, 3.0, 5.76], [10.74, 4.76, 2.34], [6.95, 2.6, 3.99], [6.02, 7.66, 10.22], [8.98, 5.51, 5.96], [10.81, 11.7, 1.7], [9.12, 14.96, 11.53], [4.39, 14.72, 3.77], [7.79, 9.85, 0.48], [13.35, 0.6, 8.09], [1.78, 2.94, 8.05], [12.33, 3.95, 12.86], [10.89, 7.85, 13.66], [5.1, 13.73, 13.58], [2.29, 11.78, 5.27], [13.22, 6.82, 10.52], [11.46, 10.15, 8.44], [3.76, 4.32, 11.06], [14.49, 8.28, 6.6], [14.71, 11.42, 12.34], [6.21, 6.47, 14.38], [7.48, 2.6, 14.31], [5.27, 5.16, 6.43], [7.19, 11.68, 10.85], [4.95, 10.94, 3.23], [1.06, 5.07, 11.53], [13.1, 0.34, 12.05]]}}, "density": {"method": "The volume that VASP's r²SCAN+rVV10 gave after the learned potential's quench.", "known_error": "It was about 4% under the measured density in 32 chalcogenide glasses and films.", "g_per_cm3": 6.04}, "thermal_conductivity": {"method": "Calculated by the harmonic theory of Allen and Feldman, in r²SCAN+rVV10 without spin, by our plane-wave PAW DFT code. That relaxed the cell's atoms again at its volume, to 0.003 eV/Å, and found its force constants by perturbation theory, at 300 eV and Γ. They were interpolated to 4×4×4 wavevectors. The long-ranged forces of the Born charges are left out in this cell, where the filled and empty levels at that k-point, which may be a defect's, lie within 0.5 eV, and the levels there are smeared by 0.05 eV. A mode's diffusivity sums its couplings to the others by the heat flux, and we gave that sum's delta function a Gaussian's standard deviation of 0.27 meV, which is four spacings of the lower half of the modes. The modes have Bose–Einstein statistics, and the structure is frozen at every temperature. Anharmonicity, the long free paths of sound waves, any electrons' heat and a film's interfaces are left out.", "known_error": "It usually reads low, and it failed its check on changes. For about 35 chalcogenide glasses and films at room temperature, it gave a median of about 0.75 of the measured value, and 0.6 to 1.15 for eight in ten. Most bulk selenides read about 0.7, as did Ge₂Sb₂Te₅, the best-measured film, while one laboratory's films and two Te-rich glasses mostly read high. It followed the changes among bulk Ge–Ga–Se glasses, but among like tellurides it did worse than assuming none. Other temperatures are unchecked, and many such glasses soften or crystallise below 600 K.", "at_300_k_w_per_m_k": 0.163, "along_x_y_and_z_at_300_k_w_per_m_k": [0.161, 0.174, 0.154], "by_temperature_w_per_m_k": {"100 K": 0.153, "150 K": 0.159, "200 K": 0.161, "250 K": 0.162, "300 K": 0.163, "400 K": 0.164, "500 K": 0.164, "600 K": 0.164}}, "notes_on_the_results": {"remarks": ["6 of the 6 melts showed Bragg peaks at first, and ended amorphous only when cooled again, faster."]}, "run_times": ["r²SCAN+rVV10 relaxation, perturbation theory and Allen–Feldman sums in our DFT code (100 atoms): 2,861 s on 16 vCPUs (AMD EPYC)."]}